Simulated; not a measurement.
{"fragment": "Zr(MeCp)", "formula": "ZrC6H7", "abbreviations": {"MeCp": "methylcyclopentadienyl, C6H7"}, "face": "ZrSi₂(021)", "about": "Part of a network of reactions for the thermal atomic layer deposition of ZrSi2 on itself. The slab was cut from the crystal at rev-vdW-DF2's lattice (a = 3.698, b = 14.789, c = 3.674 Å), and is 8.9 Å thick, with its lowest 56% of atoms held and Si outermost. In rev-vdW-DF2 it had the lowest surface energy, by only 2.8%, of 36 endings of 9 low-index faces that aren't polar, each in its smallest cell, at chemical potentials midway between those of the film's equilibria with its two neighbouring solids. In rev-vdW-DF2's tests of this slab with Cl, CO and an adatom, a finer k-mesh than the energies' moved an energy of adsorption by up to 0.02 eV (1.3%), a wider cell (where the site was the same) by 0.03 eV (2.3%), and more held layers by 0.10 eV (7.1%), where the percentages are of those energies' mean size. By rev-vdW-DF2's static energies this ending would take up more Si even at the film's Si-poor limit, so a lone fragment here binds to a face that would probably be partly covered.", "method": "Plane-wave PAW DFT. rev-vdW-DF2 made the structures and vibrations, from starts that learned potentials proposed, and r²SCAN+rVV10, optB88-vdW and RPBE are single points on those structures. optB88-vdW is close kin to rev-vdW-DF2, so their agreement shows little, and RPBE has no dispersion, so it binds large fragments too weakly. A star marks what is adsorbed. Each fragment is alone in its cell on a clean face, where a film that grows is crowded and rough. Energies are electronic, with no zero-point energy unless they say so. The slab is Zr18Si36, with its lowest 30 atoms held, in a cell of 0.92 nm² by 27.5 Å, with a dipole correction. Its k-mesh is 2×2 shifted for structures and 3×3 for energies, which are extrapolated from a Gaussian smearing of 0.2 eV. Each energy had a search for lower electronic states. rev-vdW-DF2's also tested for a magnet, and the other methods have spin only where it found one. Free molecules and solids were relaxed in rev-vdW-DF2 too, in cells and meshes of their own, and each method has one cutoff for them and the slab. Atoms count as bonded within 1.22 times the sum of their covalent radii plus 0.1 Å, and hollows of different stacking aren't told apart. Wavenumbers are with the slab held still, so by the reduced mass the stretch of a bond to one of its atoms is too low, by up to about half where that atom is much the lighter.", "search": "The learned potential PET-MAD relaxed 112 starts, which were made by docking it at random sites. It then tried 96 changes to the lowest. Another learned potential relaxed 144 more starts. DFT relaxed 4 of the proposed structures.", "known_errors": ["Against 9 binding energies of H, O and small molecules on Ru, Rh and Ir, derived from measurements, the mean absolute error was 0.33 eV (29% of the mean size) in rev-vdW-DF2, 0.49 (43%) in r²SCAN+rVV10, 0.33 (29%) in optB88-vdW and 0.29 (25%) in RPBE. In rev-vdW-DF2, all of them were too strong. RPBE's error is mostly that of NH₃ and two alkanes, which it binds too weakly or not at all. In rev-vdW-DF2, 7 differences between them of over 0.2 eV (0.61 on average) were 25% off, and 100% had the right sign. So rev-vdW-DF2 missed our pass mark (0.2 eV and 25%, with differences under 50% off and 85% right in sign). Trends between faces are barely tested. No measured case had a halogen, a precursor or a large ligand, or was on Mo or a compound.", "In all 26 whole reactions that were checked against tabulated enthalpies (of metal halides, carbonyls and RuO₄), all four methods put the way from the gaseous precursor to the film too far uphill, by a mean 1.6 to 1.9 eV a molecule (47% to 57% of the mean size). Their spread doesn't show this error, and how it's shared among the steps is unknown.", "A random 75 early fragments were searched again, about three times as hard and from another seed. In rev-vdW-DF2 that found a state over 0.1 eV lower (3% of a mean formation energy) in 6 of them, by at most 0.8 eV. The larger ones among them had had about 50 to 65 starts on PET-MAD, where later ones have 112."], "first_starts_that_became_something_else_on_PET-MAD": {"ZrH(cyclo[C(CH3)CHCCHCH])*": 3, "ZrH(cyclo[C(CH3)CCHCHCH])*": 1}, "formation_energy_eV": {"reaction": "Zr(solid) + 6 CH4(g) → Zr(MeCp)* + 8.5 H2(g)", "rev-vdW-DF2": 3.15, "r²SCAN+rVV10": 3.7, "optB88-vdW": 3.12, "RPBE": 4.67, "range": "1.55 eV, 42% of their mean size (0.58 eV without RPBE)", "signs": "agree"}, "in_rev-vdW-DF2": {"bonded": "Zr to 4 Si and 2 Zr", "bonds_to_the_slab_Å": {"Zr1–Si(s)": [2.65, 2.65, 2.86, 3.15], "Zr1–Zr(s)": [3.14, 3.14]}, "own_bonds_Å": {"Zr1–C6": 2.52, "C2–C6": 1.5, "Zr1–C7": 2.51, "C6–C7": 1.43, "Zr1–C9": 2.49, "C7–C9": 1.42, "Zr1–C11": 2.48, "C9–C11": 1.43, "Zr1–C13": 2.49, "C6–C13": 1.43, "C11–C13": 1.42}, "bader_charge_e": 0.92, "bader_charges_e": {"Zr1": 1.4, "C2": 0.03, "C6": -0.12, "C7": -0.15, "C9": -0.16, "C11": -0.17, "C13": -0.16}, "work_function_eV": {"clean": 4.95, "with_it": 4.29}, "d_band_centre_of_the_bonded_atoms_when_clean_eV": 1.31, "largest_move_of_a_slab_atom_Å": 0.18, "wavenumbers_cm-1": "34 46 50 100 129 139 165 180 293 318 324 360 598 607 622 766 774 834 836 859 917 963 1012 1024 1033 1051 1222 1230 1336 1360 1368 1393 1428 1443 1472 2931 2984 3008 3122 3128 3136 3145", "structure_Å": "Zr1 0.00 0.00 0.83; C2 2.44 -1.19 3.13; H3 2.71 -1.36 4.18; H4 3.22 -0.57 2.68; H5 2.44 -2.17 2.62; C6 1.10 -0.53 3.04; C7 0.84 0.87 3.03; H8 1.61 1.65 3.03; C9 -0.56 1.08 3.01; H10 -1.06 2.05 3.00; C11 -1.19 -0.20 3.00; H12 -2.27 -0.38 2.99; C13 -0.17 -1.18 3.02; H14 -0.32 -2.26 3.03; Si(s) 0.42 -0.28 -1.98; Zr(s) -2.28 -0.82 -1.16; Zr(s) -0.11 2.42 -1.16; Si(s) 0.01 -2.35 -0.39; Si(s) 2.18 0.88 -0.39; Si(s) -2.53 1.70 0.03"}, "run_times": ["a search for a fragment's poses with the learned potential PET-MAD (68 atoms): 355 s on 16 vCPUs (Intel Xeon).", "relaxations with a learned potential, and not DFT (68 atoms): 27 s on one shared H100.", "rev-vdW-DF2 relaxation of a slab, 5 runs (54 to 68 atoms): 18 to 229 s each on 16 vCPUs (AMD EPYC, Intel Xeon).", "rev-vdW-DF2 single point on a slab, with a search for lower electronic states, 3 runs (54 to 68 atoms): 10 to 330 s each on 16 vCPUs (AMD EPYC, Intel Xeon).", "r²SCAN+rVV10 single point on a slab, with a search for lower electronic states, 2 runs (54 to 68 atoms): 64 to 227 s each on 16 vCPUs (AMD EPYC, Intel Xeon).", "optB88-vdW single point on a slab, with a search for lower electronic states, 2 runs (54 to 68 atoms): 35 to 75 s each on 16 vCPUs (AMD EPYC, Intel Xeon).", "RPBE single point on a slab, with a search for lower electronic states, 2 runs (54 to 68 atoms): 24 to 42 s each on 16 vCPUs (AMD EPYC, Intel Xeon).", "rev-vdW-DF2 force constants of an adsorbate by finite differences in the DFT code, 3 runs (68 atoms): 233 to 505 s each on 16 vCPUs (AMD EPYC, Intel Xeon)."]}